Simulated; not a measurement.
{"formula": "CaGaTeO5", "space_group": "C2/c", "property": "electric field gradients and quadrupole couplings", "method": {"name": "r²SCAN", "program": "dft", "known_error": "In our tests on 74 crystals, 83 quadrupole couplings of various elements lay typically 10% from the measured ones, and within 25% four times in five, though small ones can be far off."}, "notes": ["The gradients are for atoms at rest. Vzz is the tensor's principal value of largest size. A coupling is the size of eQVzz/h, for the isotope's tabulated quadrupole moment Q (Stone, IAEA, INDC(NDS)-0833, 2021). A site's number counts its element's sites in the structure's order.", "Spin–orbit coupling is left out, which can move the gradients at and beside Te. In our tests it moved some heavy elements' by next to nothing, and Bi's in Bi₂Se₃ by over half."], "caution": "Some of these results are doubtful; see the notes after them.", "values": {"sites": {"Ca": {"Vzz_1e21_V_per_m2": 5.81, "asymmetry": 0.05, "isotope": "43Ca", "quadrupole_coupling_size_MHz": 5.73, "highest_NQR_line_MHz": 1.23}, "Ga": {"Vzz_1e21_V_per_m2": 3.48, "asymmetry": 0.34, "Vzz_axis": "at 51° to its shortest bond (to O)", "isotope": "69Ga", "quadrupole_coupling_size_MHz": 14.4, "highest_NQR_line_MHz": 7.33}, "Te": {"Vzz_1e21_V_per_m2": -4.67, "asymmetry": 0.37}, "O1": {"Vzz_1e21_V_per_m2": 15.7, "asymmetry": 0.34, "isotope": "17O", "quadrupole_coupling_size_MHz": 9.75, "highest_NQR_line_MHz": 2.86}, "O2": {"Vzz_1e21_V_per_m2": 8.39, "asymmetry": 0.48, "isotope": "17O", "quadrupole_coupling_size_MHz": 5.19, "highest_NQR_line_MHz": 1.5}, "O3": {"Vzz_1e21_V_per_m2": 9.34, "asymmetry": 0.46, "isotope": "17O", "quadrupole_coupling_size_MHz": 5.78, "highest_NQR_line_MHz": 1.67}}}, "structure": {"cell": {"a": 6.834, "b": 9.178, "c": 7.538, "beta": 114.71}, "sites": [["Ca", "4e", 0, 0.3336, 0.25], ["Ga", "4e", 0, 0.6843, 0.25], ["Te", "4a", 0, 0, 0], ["O", "4e", 0, 0.0746, 0.25], ["O", "8f", 0.1117, 0.2051, 0.61], ["O", "8f", 0.1857, 0.4485, 0.9227]], "relaxed_in": "r²SCAN", "starting_structure": "a calculated one from the Alexandria database"}, "ground_state": {"method": "r²SCAN", "program": "dft", "energy_above_hull_meV_per_atom": 136, "magnetic_order": "none"}, "notes_on_the_results": {"notes": ["By Löwdin's projections, Ga's p orbital along the axis of Vzz holds 0.42 electrons, and the two across it 0.45 each on average. These counts move charge from anions to cations, so they compare only between sites with like neighbours, and to about 0.03 electron. In our tests an imbalance of under 0.2 electron followed the gradient poorly.", "At Ca, Te, O1, O2 and O3, a coarser mesh of k-points may change the gradient by up to a quarter, or by 0.04 × 10²¹ V/m² where it is small.", "The remaining notes are on the crystal's structure and ground state.", "By the formula's charges, its Te has a partly filled s shell, so in the real crystal those ions may split into two valences and open a gap. In our tests BaBiO₃, SrBiO₃ and BiO₂ were metals with one Bi site, but had gaps in lower forms with two."]}, "run_times": {"this_property": ["r²SCAN single point with electric field gradients, 2 runs (16 atoms): 13 s (512 k-points) and 20 s (896 k-points) on 16 vCPUs (AMD EPYC).", "r²SCAN single point (16 atoms, 512 k-points): 24 s on 16 vCPUs (AMD EPYC).", "Together these used 15 vCPU-minutes."]}}